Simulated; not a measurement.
{"formula": "VS4", "space_group": "C2/c", "property": "infrared spectrum", "method": {"name": "r²SCAN+rVV10, from the harmonic vibrations at Γ and the Born charges, with those charges from Berry phases, and with the electronic permittivity in PBEsol+U (U = 2.4 eV on V)", "program": "dft", "known_error": "In our tests of r²SCAN on 200 measured infrared and Raman lines of 41 crystals, half of the frequencies were within 1.6% and nine in ten within 7%, soft ones worst, but no intensity was compared with a measurement; none of those tests was on a magnet."}, "notes": ["By symmetry, the optical modes are 15Ag + 15Bg, seen in Raman spectra alone; and 14Au + 13Bu, seen in infrared spectra alone.", "The lines are at their harmonic, transverse frequencies. Stability away from Γ wasn't calculated. Intensities are areas, averaged over directions and for a mole of the formula as it's written. A relative one has the largest as 100, and is null where symmetry forbids the line. Brackets give the direction of the field that is absorbed. Only the main shares of the kinetic energy are given. A line with no motion named may still stretch bonds.", "The remaining notes are on the crystal's structure and ground state.", "Without a U, the gap in r²SCAN+rVV10 of a compound with moments on an open d shell can be several times too narrow.", "r²SCAN+rVV10 can choose the wrong magnetic order, or give one to a crystal that really has none."], "caution": "Some of these results are doubtful; see the notes after them.", "values": {"infrared_active_lines": 27, "strongest_line_cm-1": 367, "its_intensity_km_per_mol": 105, "total_intensity_km_per_mol": 248, "highest_polar_longitudinal_frequency_cm-1": 566, "lines": [{"frequency_cm-1": 50, "symmetry": "Bg", "relative_intensity": null, "raman_active": true, "kinetic_energy": "S 99%", "motion": "shifts S₂ groups"}, {"frequency_cm-1": 83, "symmetry": "Bu (⊥ b)", "relative_intensity": 0, "raman_active": false, "kinetic_energy": "S 75%, V 25%", "motion": "shifts S₂ groups"}, {"frequency_cm-1": 86, "symmetry": "Ag", "relative_intensity": null, "raman_active": true, "kinetic_energy": "S 77%, V 23%", "motion": "shifts S₂ groups"}, {"frequency_cm-1": 88, "symmetry": "Au (∥ b)", "relative_intensity": 0, "raman_active": false, "kinetic_energy": "S 83%, V 17%", "motion": "shifts S₂ groups"}, {"frequency_cm-1": 90, "symmetry": "Bg", "relative_intensity": null, "raman_active": true, "kinetic_energy": "S 75%, V 25%", "motion": "shifts S₂ groups"}, {"frequency_cm-1": 94, "symmetry": "Bu (⊥ b)", "relative_intensity": 0, "raman_active": false, "kinetic_energy": "S 99%", "motion": "shifts S₂ groups"}, {"frequency_cm-1": 114, "symmetry": "Ag", "relative_intensity": null, "raman_active": true, "kinetic_energy": "S 100%", "motion": "shifts S₂ groups"}, {"frequency_cm-1": 142, "symmetry": "Bg", "relative_intensity": null, "raman_active": true, "kinetic_energy": "S 85%", "motion": "shifts S₂ groups"}, {"frequency_cm-1": 144, "symmetry": "Au (∥ b)", "relative_intensity": 0, "raman_active": false, "kinetic_energy": "S 75%, V 25%", "motion": "shifts S₂ groups"}, {"frequency_cm-1": 148, "symmetry": "Au (∥ b)", "relative_intensity": 0, "raman_active": false, "kinetic_energy": "S 88%", "motion": "shifts S₂ groups"}, {"frequency_cm-1": 155, "symmetry": "Bg", "relative_intensity": null, "raman_active": true, "kinetic_energy": "S 82%, V 18%", "motion": "shifts S₂ groups"}, {"frequency_cm-1": 164, "symmetry": "Ag", "relative_intensity": null, "raman_active": true, "kinetic_energy": "S 54%, V 46%"}, {"frequency_cm-1": 164, "symmetry": "Bg", "relative_intensity": null, "raman_active": true, "kinetic_energy": "S 74%, V 26%"}, {"frequency_cm-1": 167, "symmetry": "Bu (⊥ b)", "relative_intensity": 0, "raman_active": false, "kinetic_energy": "S 91%", "motion": "shifts S₂ groups"}, {"frequency_cm-1": 176, "symmetry": "Au (∥ b)", "relative_intensity": 0, "raman_active": false, "kinetic_energy": "S 83%, V 17%", "motion": "turns S₂ groups"}, {"frequency_cm-1": 187, "symmetry": "Ag", "relative_intensity": null, "raman_active": true, "kinetic_energy": "S 89%", "motion": "shifts S₂ groups"}, {"frequency_cm-1": 200, "symmetry": "Ag", "relative_intensity": null, "raman_active": true, "kinetic_energy": "S 90%", "motion": "shifts S₂ groups"}, {"frequency_cm-1": 212, "symmetry": "Bu (⊥ b)", "relative_intensity": 8, "raman_active": false, "kinetic_energy": "S 99%", "motion": "turns S₂ groups"}, {"frequency_cm-1": 213, "symmetry": "Bg", "relative_intensity": null, "raman_active": true, "kinetic_energy": "S 97%", "motion": "turns S₂ groups"}, {"frequency_cm-1": 214, "symmetry": "Ag", "relative_intensity": null, "raman_active": true, "kinetic_energy": "S 75%, V 25%"}, {"frequency_cm-1": 220, "symmetry": "Au (∥ b)", "relative_intensity": 0, "raman_active": false, "kinetic_energy": "S 100%", "motion": "turns S₂ groups"}, {"frequency_cm-1": 224, "symmetry": "Ag", "relative_intensity": null, "raman_active": true, "kinetic_energy": "S 99%", "motion": "turns S₂ groups"}, {"frequency_cm-1": 226, "symmetry": "Bu (⊥ b)", "relative_intensity": 1, "raman_active": false, "kinetic_energy": "S 96%", "motion": "turns S₂ groups"}, {"frequency_cm-1": 226, "symmetry": "Au (∥ b)", "relative_intensity": 0, "raman_active": false, "kinetic_energy": "S 98%", "motion": "shifts S₂ groups"}, {"frequency_cm-1": 231, "symmetry": "Bg", "relative_intensity": null, "raman_active": true, "kinetic_energy": "S 93%", "motion": "stretches V–S"}, {"frequency_cm-1": 232, "symmetry": "Bu (⊥ b)", "relative_intensity": 7, "raman_active": false, "kinetic_energy": "S 97%", "motion": "turns S₂ groups"}, {"frequency_cm-1": 242, "symmetry": "Ag", "relative_intensity": null, "raman_active": true, "kinetic_energy": "S 97%", "motion": "turns S₂ groups"}, {"frequency_cm-1": 242, "symmetry": "Au (∥ b)", "relative_intensity": 0, "raman_active": false, "kinetic_energy": "S 94%", "motion": "turns S₂ groups"}, {"frequency_cm-1": 247, "symmetry": "Bg", "relative_intensity": null, "raman_active": true, "kinetic_energy": "S 99%", "motion": "turns S₂ groups"}, {"frequency_cm-1": 250, "symmetry": "Ag", "relative_intensity": null, "raman_active": true, "kinetic_energy": "S 99%", "motion": "turns S₂ groups"}, {"frequency_cm-1": 259, "symmetry": "Bg", "relative_intensity": null, "raman_active": true, "kinetic_energy": "S 97%", "motion": "turns S₂ groups"}, {"frequency_cm-1": 262, "symmetry": "Bu (⊥ b)", "relative_intensity": 0, "raman_active": false, "kinetic_energy": "S 99%", "motion": "turns S₂ groups"}, {"frequency_cm-1": 272, "symmetry": "Bg", "relative_intensity": null, "raman_active": true, "kinetic_energy": "S 100%", "motion": "shifts S₂ groups"}, {"frequency_cm-1": 274, "symmetry": "Au (∥ b)", "relative_intensity": 0, "raman_active": false, "kinetic_energy": "S 97%", "motion": "shifts S₂ groups"}, {"frequency_cm-1": 281, "symmetry": "Au (∥ b)", "relative_intensity": 0, "raman_active": false, "kinetic_energy": "S 99%", "motion": "turns S₂ groups"}, {"frequency_cm-1": 291, "symmetry": "Ag", "relative_intensity": null, "raman_active": true, "kinetic_energy": "S 99%", "motion": "shifts S₂ groups"}, {"frequency_cm-1": 291, "symmetry": "Bu (⊥ b)", "relative_intensity": 2, "raman_active": false, "kinetic_energy": "S 100%", "motion": "shifts S₂ groups"}, {"frequency_cm-1": 330, "symmetry": "Ag", "relative_intensity": null, "raman_active": true, "kinetic_energy": "S 51%, V 49%", "motion": "stretches V–S"}, {"frequency_cm-1": 346, "symmetry": "Bg", "relative_intensity": null, "raman_active": true, "kinetic_energy": "V 72%, S 28%", "motion": "stretches V–S"}, {"frequency_cm-1": 352, "symmetry": "Ag", "relative_intensity": null, "raman_active": true, "kinetic_energy": "V 71%, S 29%", "motion": "stretches V–S"}, {"frequency_cm-1": 354, "symmetry": "Bg", "relative_intensity": null, "raman_active": true, "kinetic_energy": "V 60%, S 40%", "motion": "stretches V–S"}, {"frequency_cm-1": 357, "symmetry": "Au (∥ b)", "relative_intensity": 0, "raman_active": false, "kinetic_energy": "V 59%, S 41%", "motion": "stretches V–S"}, {"frequency_cm-1": 367, "symmetry": "Au (∥ b)", "relative_intensity": 2, "raman_active": false, "kinetic_energy": "V 69%, S 31%", "motion": "stretches V–S"}, {"frequency_cm-1": 367, "symmetry": "Bu (⊥ b)", "relative_intensity": 100, "raman_active": false, "kinetic_energy": "V 67%, S 33%", "motion": "stretches V–S"}, {"frequency_cm-1": 369, "symmetry": "Bu (⊥ b)", "relative_intensity": 63, "raman_active": false, "kinetic_energy": "V 67%, S 33%", "motion": "stretches V–S"}, {"frequency_cm-1": 384, "symmetry": "Bg", "relative_intensity": null, "raman_active": true, "kinetic_energy": "V 67%, S 33%", "motion": "stretches V–S"}, {"frequency_cm-1": 399, "symmetry": "Ag", "relative_intensity": null, "raman_active": true, "kinetic_energy": "V 57%, S 43%", "motion": "stretches V–S"}, {"frequency_cm-1": 400, "symmetry": "Bu (⊥ b)", "relative_intensity": 0, "raman_active": false, "kinetic_energy": "V 59%, S 41%", "motion": "stretches V–S"}, {"frequency_cm-1": 407, "symmetry": "Au (∥ b)", "relative_intensity": 0, "raman_active": false, "kinetic_energy": "V 58%, S 42%", "motion": "stretches V–S"}, {"frequency_cm-1": 548, "symmetry": "Bg", "relative_intensity": null, "raman_active": true, "kinetic_energy": "S 98%", "motion": "stretches S–S"}, {"frequency_cm-1": 554, "symmetry": "Ag", "relative_intensity": null, "raman_active": true, "kinetic_energy": "S 98%", "motion": "stretches S–S"}, {"frequency_cm-1": 555, "symmetry": "Bu (⊥ b)", "relative_intensity": 13, "raman_active": false, "kinetic_energy": "S 98%", "motion": "stretches S–S"}, {"frequency_cm-1": 563, "symmetry": "Au (∥ b)", "relative_intensity": 0, "raman_active": false, "kinetic_energy": "S 99%", "motion": "stretches S–S"}, {"frequency_cm-1": 564, "symmetry": "Bu (⊥ b)", "relative_intensity": 26, "raman_active": false, "kinetic_energy": "S 97%", "motion": "stretches S–S"}, {"frequency_cm-1": 564, "symmetry": "Au (∥ b)", "relative_intensity": 9, "raman_active": false, "kinetic_energy": "S 99%", "motion": "stretches S–S"}, {"frequency_cm-1": 569, "symmetry": "Ag", "relative_intensity": null, "raman_active": true, "kinetic_energy": "S 100%", "motion": "stretches S–S"}, {"frequency_cm-1": 570, "symmetry": "Bg", "relative_intensity": null, "raman_active": true, "kinetic_energy": "S 99%", "motion": "stretches S–S"}]}, "structure": {"cell": {"a": 12.808, "b": 10.344, "c": 6.792, "beta": 110.87}, "sites": [["V", "8f", 0.1259, 0.2486, 0.3759], ["S", "8f", 0.0168, 0.3464, 0.0278], ["S", "8f", 0.0317, 0.1509, 0.0422], ["S", "8f", 0.2225, 0.2021, 0.7443], ["S", "8f", 0.247, 0.0687, 0.5467]], "relaxed_in": "r²SCAN+rVV10", "starting_structure": "a measured one from the Crystallography Open Database"}, "ground_state": {"method": "r²SCAN+rVV10", "program": "dft", "energy_above_hull_meV_per_atom": 0, "magnetic_order": "antiferromagnetic"}, "notes_on_the_results": {"notes": ["HSE06 gave no electronic permittivity. One of its runs stopped before its end. So PBEsol stood in for HSE06, with a U of 2.4 eV on V. In our tests PBEsol+U's value was 8 to 34% above HSE06's in seven magnets, and 81% in one with a narrow gap, so it doesn't compare well with another crystal's in HSE06.", "The Born charges, as means over directions and each element's atoms, are 1.09 for V and −0.27 for S."]}, "run_times": {"this_property": ["r²SCAN+rVV10 finite-difference Γ-point phonons with their ground state (40 atoms, 36 k-points, spin-polarised): 2.2 h on 16 vCPUs (AMD EPYC).", "r²SCAN+rVV10 single point with Berry-phase polarisation, 31 runs (40 atoms, 72 k-points, spin-polarised): 5.3 to 25 min each on 16 vCPUs, summing to 6.3 h.", "HSE06 single point (40 atoms, 12 k-points, spin-polarised): 18 min on 16 vCPUs (Intel Xeon).", "HSE06 DFPT permittivity and Born charges with their ground state, unfinished (40 atoms, 12 k-points, spin-polarised): 10 h on 32 vCPUs (AMD EPYC).", "PBEsol+U single point, 3 runs (40 atoms, spin-polarised): from 11 s (16 k-points) to 42 s (54 k-points) on 16 vCPUs (AMD EPYC), summing to 65 s.", "PBEsol+U search for the lowest filling of the orbitals (40 atoms, 4 k-points, spin-polarised, light settings): 9 s on 4 vCPUs (AMD EPYC).", "PBEsol+U single point with band energies, 3 runs (40 atoms, 54 k-points, spin-polarised): from 42 s (bands at 8 k-points) to 82 s (bands at 56 k-points) on 16 vCPUs (AMD EPYC), summing to 3.1 min.", "PBEsol+U DFPT permittivity and Born charges with their ground state (40 atoms, 24 k-points, 96-point k-mesh for the field's response in a reduced basis, spin-polarised): 11 min on 32 vCPUs (Intel Xeon).", "Together these used 468 vCPU-hours."]}}